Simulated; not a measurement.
{"fragment": "Hf(NH2)(HI)", "formula": "HfH3NI", "face": "HfN(100)", "about": "Part of a network of reactions for the thermal atomic layer deposition of HfN on itself. The slab was cut from the crystal at rev-vdW-DF2's lattice (a = 4.529 Å), and is 6.9 Å thick, with its lowest 50% of atoms held and Hf and N outermost. In rev-vdW-DF2 it had the lowest surface energy of 6 endings with the film's own formula, of 6 low-index faces that aren't polar, each in its smallest cell. In rev-vdW-DF2's tests of this slab with Cl, CO and an adatom, a finer k-mesh than the energies' moved an energy of adsorption by up to 0.02 eV (1.1%), a wider cell (where the site was the same) by 0.01 eV (0.6%), and more held layers by 0.07 eV (3.0%), where the percentages are of those energies' mean size. Its low work function can bring the program's warning of density in the vacuum, but 7.5 Å more vacuum moved the energies of NH₃, NH₂ and Br by at most 0.001 eV (0.1% of their binding). Vibrations are taken on a rigid slab, so by the reduced mass the stretch of a bond to one of its N, other than H's, can be a quarter or more too low.", "method": "Plane-wave PAW DFT. rev-vdW-DF2 made the structures and vibrations, from starts that learned potentials proposed, and r²SCAN+rVV10, optB88-vdW and RPBE are single points on those structures. optB88-vdW is close kin to rev-vdW-DF2, so their agreement shows little, and RPBE has no dispersion, so it binds large fragments too weakly. A star marks what is adsorbed. Each fragment is alone in its cell on a clean face, where a film that grows is crowded and rough. Energies are electronic, with no zero-point energy unless they say so. The slab is Hf40N40, with its lowest 40 atoms held, in a cell of 1.03 nm² by 25 Å, with a dipole correction. Its k-mesh is 2×2 shifted for structures and 3×3 for energies, which are extrapolated from a Gaussian smearing of 0.2 eV. Each energy had a search for lower electronic states. rev-vdW-DF2's also tested for a magnet, and the other methods have spin only where it found one. Free molecules and solids were relaxed in rev-vdW-DF2 too, in cells and meshes of their own, and each method has one cutoff for them and the slab. Atoms count as bonded within 1.22 times the sum of their covalent radii plus 0.1 Å, and hollows of different stacking aren't told apart. Wavenumbers are with the slab held still, so by the reduced mass the stretch of a bond to one of its atoms is too low, by up to about half where that atom is much the lighter.", "search": "The learned potential PET-MAD relaxed 112 starts, which were made by docking it at random sites. It then tried 64 changes to the lowest. Another learned potential relaxed 144 more starts. DFT relaxed 2 of the proposed structures.", "known_errors": ["Against 9 binding energies of H, O and small molecules on Ru, Rh and Ir, derived from measurements, the mean absolute error was 0.33 eV (29% of the mean size) in rev-vdW-DF2, 0.49 (43%) in r²SCAN+rVV10, 0.33 (29%) in optB88-vdW and 0.29 (25%) in RPBE. In rev-vdW-DF2, all of them were too strong. RPBE's error is mostly that of NH₃ and two alkanes, which it binds too weakly or not at all. In rev-vdW-DF2, 7 differences between them of over 0.2 eV (0.61 on average) were 25% off, and 100% had the right sign. So rev-vdW-DF2 missed our pass mark (0.2 eV and 25%, with differences under 50% off and 85% right in sign). Trends between faces are barely tested. No measured case had a halogen, a precursor or a large ligand, or was on Mo or a compound.", "In all 26 whole reactions that were checked against tabulated enthalpies (of metal halides, carbonyls and RuO₄), all four methods put the way from the gaseous precursor to the film too far uphill, by a mean 1.6 to 1.9 eV a molecule (47% to 57% of the mean size). Their spread doesn't show this error, and how it's shared among the steps is unknown.", "A random 75 early fragments were searched again, about three times as hard and from another seed. In rev-vdW-DF2 that found a state over 0.1 eV lower (3% of a mean formation energy) in 6 of them, by at most 0.8 eV. The larger ones among them had had about 50 to 65 starts on PET-MAD, where later ones have 112."], "first_starts_that_became_something_else_on_PET-MAD": {"Hf(NH2)I* + H*": 82, "HfH(NH2)I*": 9}, "outcome": "No minimum was found in which it stays whole. In rev-vdW-DF2 the lowest of its starts relaxed to Hf(NH2)I* + H*.", "run_times": ["a search for a fragment's poses with the learned potential PET-MAD (86 atoms): 320 s on 16 vCPUs (AMD EPYC).", "relaxations with a learned potential, and not DFT (86 atoms): 29 s on one shared H100.", "rev-vdW-DF2 relaxation of a slab, 3 runs (80 to 86 atoms): 41 to 1,467 s each on 16 vCPUs (AMD EPYC, Intel Xeon).", "rev-vdW-DF2 single point on a slab, with a search for lower electronic states, 2 runs (80 atoms): 50 to 641 s each on 16 vCPUs (AMD EPYC, Intel Xeon).", "r²SCAN+rVV10 single point on a slab, with a search for lower electronic states (80 atoms): 185 s on 16 vCPUs (AMD EPYC).", "optB88-vdW single point on a slab, with a search for lower electronic states (80 atoms): 68 s on 16 vCPUs (AMD EPYC).", "RPBE single point on a slab, with a search for lower electronic states (80 atoms): 60 s on 16 vCPUs (AMD EPYC)."]}